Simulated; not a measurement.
{"formula": "Tb2Cr2C3", "space_group": "C2/m", "property": "Bader charges", "method": {"name": "r²SCAN, with Bader's analysis of the density", "program": "our DFT code", "known_error": "In our tests on ten compounds of lanthanides with 4f in the core, our DFT code's charge on the lanthanide was 0.03 to 0.08 e higher than VASP's, and no other element's differed by more."}, "notes": ["A Bader charge is not an oxidation state: in a salt it's usually smaller, and in an alloy it also counts how the atoms share the space.", "Our own script averages the atoms' charges, and gives any maximum of the density on a bond between two like atoms of a non-metal or metalloid to those atoms.", "Electrons between the atoms, as in an electride, count as an atom's unless the density has a maximum there.", "The remaining notes are on the crystal's structure and ground state.", "Tb is calculated as trivalent, with its 4f electrons held in the core, so their moment and levels are left out. Its PAW file is pslibrary's, regenerated with an added f projector that was set by agreement with VASP.", "r²SCAN can give a metal moments that are too large, or that the real one lacks, and can choose the wrong order."], "values": {"mean_charges_e": {"Tb": 1.6, "Cr": 0.98, "C": -1.72}, "mean_basin_volumes_Å3": {"Tb": 16.2, "Cr": 10.7, "C": 13.7}}, "structure": {"cell": {"a": 10.386, "b": 3.405, "c": 5.572, "beta": 105.56}, "sites": [["Tb", "4i", 0.3951, 0, 0.6824], ["Cr", "4i", 0.1567, 0, 0.8916], ["C", "2a", 0, 0, 0], ["C", "4i", 0.2881, 0, 0.2266]], "relaxed_in": "r²SCAN", "starting_structure": "a calculated one from the Materials Project"}, "ground_state": {"method": "r²SCAN", "program": "our DFT code", "energy_above_hull_meV_per_atom": 0, "magnetic_order_without_4f_moments": "antiferromagnetic"}, "run_times": {"this_property": ["Our DFT code, r²SCAN single point with Bader charges (14 atoms, 486 k-points, spin-polarised): 73 s on 16 vCPUs (AMD EPYC)."]}}